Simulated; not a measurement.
{"formula": "CsI", "space_group": "Pm-3m", "property": "the optical frequencies, with the atoms that move in each", "method": {"name": "lattice dynamics at Γ, starting from the crystal as relaxed in r²SCAN-L", "program": "VASP 6.6.1", "run_in": "r²SCAN-L", "as_run": ["VASP calculated the vibrations at Γ from displacements in r²SCAN-L, for the relaxed crystal."], "in_general": "The harmonic frequencies at the zone centre of the primitive cell are calculated in the ground state's own method and magnetic order, for a metal or an insulator. They leave out the longitudinal shift, anharmonicity and the rest of the zone, so they can't show that a crystal is stable. Against 15 or more crystals' measurements, r²SCAN's and HSE06's highest frequency was typically 2 or 3% off, more if soft. Our DFT code gives the force constants, or VASP the forces on displaced atoms, from which our own scripts take them. The scripts impose the crystal's symmetry and the acoustic sum rule, and find the modes."}, "notes": ["VASP calculated the vibrations at Γ from displacements in r²SCAN-L, for the relaxed crystal."], "structure": {"cell": {"a": 4.588}, "sites": [["Cs", "1a", 0, 0, 0], ["I", "1b", 0.5, 0.5, 0.5]], "relaxed_in": "r²SCAN-L", "starting_structure": "a measured one from the Crystallography Open Database"}, "values": {"lowest_optical_vibration_at_Γ_in_cm⁻¹": 58, "highest_vibration_at_Γ_without_the_longitudinal_shift_in_cm⁻¹": 58}, "notes_on_the_results": {"notes": ["Optical vibrations at Γ in cm⁻¹: 58 (×3). Its kinetic energy is 51% I and 49% Cs. In a polar crystal these are the transverse frequencies.", "Each element's frequency in cm⁻¹, if one of its atoms moved in every primitive cell, all in step, with the other atoms held, as a root mean square over sites and directions: Cs 41 and I 42. The root mean square of all the frequencies at Γ, with the three acoustic ones as zero, is 41 cm⁻¹."]}, "run_times": {"this_calculation": ["VASP, r²SCAN-L forces in one displaced cell for Γ phonons, 2 runs (2 atoms, 5×5×5 k-mesh): 36 to 42 s each on 16 vCPUs (AMD EPYC)."]}}